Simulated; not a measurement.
{"subject": "A step of wet etching: the Si–H bond of SiH–H on an edge of a ten-atom cage cut from silicon and capped with H, as on a (100) face, attacked in water by NH₂O⁻, with 3 further water molecules", "context": "The cluster is a free molecule that stands for one site of silicon, with no lattice to hold it. The etchant is met in alkalis with hydroxylamine. Clusters and etchants are crossed systematically, so this needn't be a workable etch, and one step's rate isn't a film's etch rate.", "cluster_smiles": "[SiH2]1[SiH]2[SiH2][SiH]3[SiH2][SiH]1[SiH2][SiH]([SiH2]2)[SiH:1]3[H:2]", "etchant_smiles": "[O-:3]N", "numbered_atoms": "1 is the centre, 2 leaves it, and 3 or an atom like it attacks. Protons on N, O, S and halogens are free to move, so the names are of the starting forms.", "total_charge": -1, "method": {"search": "A learned potential (OrbMol-v2), with a correction for the solvent that we fitted to DFT, searched at random for the complexes, intermediates and saddles, with protons passing directly or by way of the other molecules. It kept only paths on which the named etchant breaks the named bond, though a water may bind the centre too, and which leave the cluster's other bonds whole. So an attack by another of the molecules, on another bond or on a capping group may be faster. Most of that search ran on a quicker network that we taught to copy the potential, which then refined the lowest. All structures are closed shells, so no path by way of radicals, or of the solid's own electrons and holes, was searched.", "structures_and_vibrations": "B3LYP-D4 in PySCF, in a C-PCM continuum of water with SMD's radii (but at least 2 Å for metals), then converged the lowest candidates, followed each saddle downhill to both its ends by relaxations in short steps, and gave the vibrations, by differences of its forces. Its basis is def2-SVP on H to F, and def2-TZVP on heavier atoms without the main groups' f functions, with diffuse functions on N, chalcogens and halogens. Every structure, vibration and energy here is from DFT or beyond. ", "energies": "Final energies are single points by PySCF, in the def2-TZVPD basis with density fitting, in SMD's continuum of water at 25 °C, with SMD18's radii for Br and I and at least 2 Å for each metal. Elements past Kr have def2's scalar-relativistic core potentials, and there is no other relativity, no spin–orbit coupling and no counterpoise correction. The second continuum is C-PCM, with 1.2 times the van der Waals radii (1.32 Å for H, and at least 2.4 Å for metals) and no surface tensions. The values in a vacuum are on the same structures. There most ions with two or more negative charges don't bind their last electrons, which only the basis holds in. CCSD(T) is a composite estimate of its basis limit in a vacuum, with ωB97M-V's solvation energy added: Hartree–Fock in quadruple zeta, MP2's correlation extrapolated from triple and quadruple zeta (both by PySCF), and Psi4's DLPNO-CCSD(T) less its local MP2 in triple zeta, with its normal cut-offs, but for a tight one on pairs and looser ones on triples. The bases are jun-cc-pV(n+d)Z for H, B to F and Al to Cl, cc-pwCVnZ for the d block, and aug-cc-pwCVnZ less its highest diffuse shell for the heavier p block, with core potentials from Cu on. The d block's outer cores and the heavier p block's d shells are correlated, and other cores are frozen. On 14 small reactions of ours, the local approximation was 0.014 eV (0.6% of their mean size) from canonical CCSD(T) on average, and at most 0.04 eV (3%), and bound every complex a little too weakly. ωB97M-V was repeated in def2-QZVPPD, as a check of the basis. Psi4 repeated ωB97M-V as a second code, with PCMSolver's IEF-PCM on the same spheres, in the median of five tilings. It began from PySCF's orbitals in a small basis, and took from PySCF SMD's surface tensions and any core potentials' integrals.", "charges_and_bond_orders": "Charges, Wiberg's bond orders (both in intrinsic atomic orbitals) and frontier levels are ωB97M-V's in SMD. Atoms are numbered by their lines in that point's own structure, and angles are in degrees.", "free_energies": "A free energy adds to each method's energy the zero-point and thermal terms of a rigid rotor and harmonic oscillator, with Grimme's free-rotor entropy for soft modes, at 1 mol/L. Each state is the lowest arrangement that was found for it, with no symmetry number or entropy of conformers, so values are for one bond. Changes of conformer and of hydrogen bonds, the moves of protons away from an intermediate's centre or within the reactants' and products' complexes, and a metal's uptake of water are all taken to be fast.", "barriers_and_rates": "The barrier is the largest rise in free energy along the path, from the separate reactants, their complex, or any intermediate that is reached before that rise's top. B3LYP-D4, with estimated thermal terms, judges which minima off the path are so reached. But where such a minimum seemed deep enough to raise the barrier, and its way in lay within about 30 kJ/mol of that top, ωB97M-V at 25 °C settles it for all methods. Every method's barrier is along the path that is lowest by ωB97M-V, which needn't be its own lowest. Rates are Eyring's, with no tunnelling or recrossing. The continuum is that of pure water at 25 °C at every temperature, which is a rough stand-in for a hot or concentrated bath, and its own entropy is counted in the energy. Bringing molecules together costs a gas's entropy here, so a barrier from the separate reactants probably grows too fast with temperature, by roughly 15 kJ/mol in 100 K, and these rates give no reliable activation energy."}, "known_errors": "These calculations missed their check against measurements, in every method. On 31 measured rates of molecules in water, ωB97M-V's barriers are 13 kJ/mol (17%) off on average, which is over a hundredfold in rate. It orders 49 of 53 clearly different pairs of molecules' rates rightly, but its differences are about as far off as the measured ones are large. Against 19 etch rates of Si, Ge and their compounds, each taken as one site's barrier, it's 27 kJ/mol (30%) off, and orders only 16 of 21 clear pairs rightly, so it doesn't predict selectivities. Its 22 activation energies are 30 kJ/mol (51%) too low on average. No molecule tested an oxidation, fluoride's attack on Si, or any bond of Si or Ge but Si–O, and nothing tested HfO₂, ZrO₂, a low-k film or any III–V compound but AlN. For Si–Si and Si–H bonds, ωB97M-V's barriers are 4 kJ/mol (5%) off on average against five etch rates of silicon, in baths with no oxidant. In our own tests, three new searches in place of the one, with an earlier and less thorough way of following them up, moved 102 barriers by 4 kJ/mol (6%) on average, 13 of them by over 10, and by at most 26. Converging and vibrating the structures again in a triple-zeta basis on every atom moved 21 smaller cases' barriers by 1.2 kJ/mol (1.4%) on average, and by at most 4. The forces leave out the grid's response. Adding it, on a finer grid, moved 34 structures' free energies by 0.3 kJ/mol on average (0.4% of a typical barrier), and by at most 3.", "separate_reactants": {"about": "The zero of every level is the cluster alone at 1 mol/L, and the etchant together with its waters at 1 mol/L, each in the continuum. The etchant's waters are arranged as in a further search, for forms with fewer hydrogen bonds, whose softer vibrations lower the free energy. ", "cluster": {"centre": "Si10", "centre's_charge": 0.24, "centre's_neighbours": [{"atoms": "Si10–H25", "group": "H, which leaves", "length_ang": 1.49, "bond_order": 0.96, "charge": -0.1}, {"atoms": "Si10–Si4", "group": "SiH(Si)(Si)", "length_ang": 2.348, "bond_order": 0.99, "charge": 0.03, "angle_from_the_leaving_atom": 110}, {"atoms": "Si10–Si8", "group": "SiH(Si)(Si)", "length_ang": 2.347, "bond_order": 0.99, "charge": 0.03, "angle_from_the_leaving_atom": 110}, {"atoms": "Si10–H26", "group": "H", "length_ang": 1.49, "bond_order": 0.96, "charge": -0.1, "angle_from_the_leaving_atom": 108}], "highest_filled_eV": -9.508, "lowest_empty_eV": 0.382}, "etchant_with_its_waters": {"molecules": "H₂NO⁻ + 3 H₂O", "highest_filled_eV": -8.154, "imaginary_modes_counted_as_real_per_cm": ["20i"]}}, "mechanism": "associative: the centre takes a new group, and the bond breaks afterwards", "lowest_path_found": [{"point": "the reactants' complex", "molecules": "Si₁₀H₁₆ + H₂NO⁻ + 3 H₂O", "free_energy_at_25_C_kJ_per_mol": {"ωB97M-V": 30.3, "PBE0-D3(BJ)": 31.3, "r²SCAN-D4": 29.2, "LC-ωPBE-D3(BJ)": 31.8}, "energy_without_thermal_terms_by_ωB97M-V_kJ_per_mol": -33.3, "centre": "Si10", "centre's_charge": 0.24, "centre's_neighbours": [{"atoms": "Si10–H11", "group": "H, which leaves", "length_ang": 1.484, "bond_order": 0.96, "charge": -0.1}, {"atoms": "Si10–Si4", "group": "SiH(Si)(Si)", "length_ang": 2.347, "bond_order": 0.99, "charge": 0.03, "angle_from_the_leaving_atom": 112}, {"atoms": "Si10–Si8", "group": "SiH(Si)(Si)", "length_ang": 2.347, "bond_order": 0.99, "charge": 0.03, "angle_from_the_leaving_atom": 112}, {"atoms": "Si10–H31", "group": "H", "length_ang": 1.492, "bond_order": 0.95, "charge": -0.11, "angle_from_the_leaving_atom": 108}]}, {"point": "saddle 1", "what": "Between the two ends of its descents, Si10–O12 forms.", "unstable_mode_per_cm": "70i", "that_mode_mostly_changes": ["Si10–O12"], "free_energy_at_25_C_kJ_per_mol": {"ωB97M-V": 30.2, "PBE0-D3(BJ)": 40.0, "r²SCAN-D4": 33.3, "LC-ωPBE-D3(BJ)": 37.7}, "energy_without_thermal_terms_by_ωB97M-V_kJ_per_mol": -45.4, "note": "By ωB97M-V, with the thermal terms, it lies under a neighbouring minimum, and so is no barrier from that side.", "centre": "Si10", "centre's_charge": 0.3, "centre's_neighbours": [{"atoms": "Si10–H11", "group": "H, which leaves", "length_ang": 1.487, "bond_order": 0.93, "charge": -0.12}, {"atoms": "Si10–Si4", "group": "SiH(Si)(Si)", "length_ang": 2.338, "bond_order": 0.98, "charge": 0.04, "angle_from_the_leaving_atom": 119}, {"atoms": "Si10–Si8", "group": "SiH(Si)(Si)", "length_ang": 2.341, "bond_order": 0.98, "charge": 0.04, "angle_from_the_leaving_atom": 122}, {"atoms": "Si10–O12", "group": "O(N)", "length_ang": 2.452, "bond_order": 0.14, "charge": -0.65, "hydrogen_bonds_accepted": 2, "angle_from_the_leaving_atom": 74}, {"atoms": "Si10–H31", "group": "H", "length_ang": 1.523, "bond_order": 0.86, "charge": -0.2, "angle_from_the_leaving_atom": 99}], "other_imaginary_modes_counted_as_real_per_cm": ["40i"]}, {"point": "intermediate 1", "what": "an adduct", "molecules": "Si₁₀H₁₈NO⁻ + 3 H₂O", "free_energy_at_25_C_kJ_per_mol": {"ωB97M-V": 9.0, "PBE0-D3(BJ)": 12.6, "r²SCAN-D4": 10.5, "LC-ωPBE-D3(BJ)": 21.7}, "energy_without_thermal_terms_by_ωB97M-V_kJ_per_mol": -61.6, "centre": "Si10", "centre's_charge": 0.53, "centre's_neighbours": [{"atoms": "Si10–H11", "group": "H, which leaves", "length_ang": 1.501, "bond_order": 0.88, "charge": -0.17}, {"atoms": "Si10–Si4", "group": "SiH(Si)(Si)", "length_ang": 2.358, "bond_order": 0.94, "charge": -0.03, "angle_from_the_leaving_atom": 117}, {"atoms": "Si10–Si8", "group": "SiH(Si)(Si)", "length_ang": 2.504, "bond_order": 0.74, "charge": -0.1, "angle_from_the_leaving_atom": 90}, {"atoms": "Si10–O12", "group": "O(N)", "length_ang": 1.889, "bond_order": 0.38, "charge": -0.61, "hydrogen_bonds_accepted": 2, "angle_from_the_leaving_atom": 89}, {"atoms": "Si10–H31", "group": "H", "length_ang": 1.497, "bond_order": 0.88, "charge": -0.17, "angle_from_the_leaving_atom": 124}]}, {"point": "saddle 2", "what": "Between the two ends of its descents, Si10–H11 breaks and H35 moves from O14 to H11.", "unstable_mode_per_cm": "540i", "that_mode_mostly_changes": ["O14–H35", "H11–H35"], "free_energy_at_25_C_kJ_per_mol": {"ωB97M-V": 73.5, "PBE0-D3(BJ)": 72.0, "r²SCAN-D4": 65.6, "LC-ωPBE-D3(BJ)": 76.0}, "energy_without_thermal_terms_by_ωB97M-V_kJ_per_mol": 6.1, "centre": "Si10", "centre's_charge": 0.63, "centre's_neighbours": [{"atoms": "Si10–H11", "group": "H₂, which leaves", "length_ang": 2.128, "bond_order": 0.16, "charge": -0.26}, {"atoms": "Si10–Si4", "group": "SiH(Si)(Si)", "length_ang": 2.349, "bond_order": 0.95, "charge": 0.0, "angle_from_the_leaving_atom": 81}, {"atoms": "Si10–Si8", "group": "SiH(Si)(Si)", "length_ang": 2.345, "bond_order": 0.95, "charge": 0.04, "angle_from_the_leaving_atom": 79}, {"atoms": "Si10–O12", "group": "O(N)", "length_ang": 1.734, "bond_order": 0.6, "charge": -0.66, "hydrogen_bonds_accepted": 0, "angle_from_the_leaving_atom": 175}, {"atoms": "Si10–H31", "group": "H", "length_ang": 1.481, "bond_order": 0.91, "charge": -0.14, "angle_from_the_leaving_atom": 78}], "other_changing_bonds": [{"atoms": "H11–H35", "length_ang": 0.937, "bond_order": 0.56}, {"atoms": "O14–H35", "length_ang": 1.357, "bond_order": 0.32}]}, {"point": "the products' complex", "molecules": "Si₁₀H₁₈NO₂⁻ + H₂ + 2 H₂O", "free_energy_at_25_C_kJ_per_mol": {"ωB97M-V": -50.1, "PBE0-D3(BJ)": -35.8, "r²SCAN-D4": -48.6, "LC-ωPBE-D3(BJ)": -33.5}, "energy_without_thermal_terms_by_ωB97M-V_kJ_per_mol": -101.8, "centre": "Si10", "centre's_charge": 0.93, "centre's_neighbours": [{"atoms": "Si10–H11", "group": "H₂, which leaves", "length_ang": 3.794, "bond_order": 0, "charge": -0.01}, {"atoms": "Si10–Si4", "group": "SiH(Si)(Si)", "length_ang": 2.37, "bond_order": 0.88, "charge": -0.07}, {"atoms": "Si10–Si8", "group": "SiH(Si)(Si)", "length_ang": 2.481, "bond_order": 0.74, "charge": -0.1}, {"atoms": "Si10–O12", "group": "O(N)", "length_ang": 1.852, "bond_order": 0.44, "charge": -0.63, "hydrogen_bonds_accepted": 1}, {"atoms": "Si10–O15", "group": "OH", "length_ang": 1.703, "bond_order": 0.68, "charge": -0.91, "hydrogen_bonds_accepted": 0}, {"atoms": "Si10–H31", "group": "H", "length_ang": 1.51, "bond_order": 0.82, "charge": -0.22}]}], "barrier": {"at_25_C_kJ_per_mol": {"ωB97M-V": 73.5, "PBE0-D3(BJ)": 72.0, "r²SCAN-D4": 65.6, "LC-ωPBE-D3(BJ)": 76.0, "ωB97M-V in C-PCM": 76.3}, "range_over_the_methods_kJ_per_mol": 10.7, "that_range_as_percent_of_ωB97M-V's_barrier": 15, "by_ωB97M-V_it_runs": "from the separate reactants to saddle 2", "its_parts_by_ωB97M-V_kJ_per_mol": {"energy_in_a_vacuum": -48.9, "the_continuum": 55.0, "zero_point_energy": 4.2, "thermal_enthalpy": -3.6, "minus_T_times_entropy": 66.8}, "the_same_rise_by_the_structures'_B3LYP-D4_kJ_per_mol": 84.8, "the_same_rise_in_repeats_kJ_per_mol": {"ωB97M-V/def2-QZVPPD": 76.3, "ωB97M-V by Psi4": 72.9}}, "rates": [{"celsius": 25, "barrier_by_ωB97M-V_kJ_per_mol": 73.5, "log10_of_the_rate_per_second_with_1_mol_per_L_of_etchant": {"ωB97M-V": -0.1, "PBE0-D3(BJ)": 0.2, "r²SCAN-D4": 1.3, "LC-ωPBE-D3(BJ)": -0.5, "ωB97M-V in C-PCM": -0.6}, "log10_of_the_dilute_rate_constant_from_the_separate_reactants_by_ωB97M-V_L_per_mol_s": -0.1}, {"celsius": 80, "barrier_by_ωB97M-V_kJ_per_mol": 85.4, "log10_of_the_rate_per_second_with_1_mol_per_L_of_etchant": {"ωB97M-V": 0.2, "PBE0-D3(BJ)": 0.5, "r²SCAN-D4": 1.4, "LC-ωPBE-D3(BJ)": -0.1, "ωB97M-V in C-PCM": -0.2}}], "net_reaction": {"about": "That bond's reaction with the neutral reagent, between separate molecules in the continuum with no explicit water, each at 1 mol/L but for water, which is pure. Against eight measured equilibria, ωB97M-V's net reactions are 28 kJ/mol (109%) too favourable for the four in which HF replaces a borate's OH, and 6 (47%) off on average for the rest.", "smiles": "NO + [SiH2]1[SiH]2[SiH2][SiH]3[SiH2][SiH]1[SiH2][SiH]([SiH2]2)[SiH2]3 >> NO[SiH]1[SiH]2[SiH2][SiH]3[SiH2][SiH]([SiH2]2)[SiH2][SiH]1[SiH2]3 + [H][H]", "free_energy_at_25_C_kJ_per_mol": {"ωB97M-V": -39.8, "PBE0-D3(BJ)": -29.7, "r²SCAN-D4": -42.4, "LC-ωPBE-D3(BJ)": -34.2, "CCSD(T)": -36.7}, "energy_without_thermal_terms_by_ωB97M-V_kJ_per_mol": -44.2}, "starts_in_the_search": 9479, "series": ["Si–H on cages cut from silicon, in which what changes is the site", "SiH–H on an edge of a ten-atom cage cut from silicon and capped with H, as on a (100) face with each etchant"], "structures_ang": {"the separate cluster": ["Si 2.608 -0.470 -0.555", "Si 1.339 -1.629 1.045", "Si -0.480 -2.666 -0.016", "Si -1.821 -1.046 -1.058", "Si -0.543 0.114 -2.649", "Si 1.279 1.159 -1.601", "Si 0.479 2.664 0.014", "Si -0.793 1.516 1.619", "Si 0.545 -0.113 2.651", "Si -2.605 0.468 0.556", "H 3.126 -1.426 -1.574", "H 3.776 0.179 0.103", "H 2.189 -2.660 1.708", "H -1.287 -3.418 0.986", "H 0.016 -3.638 -1.030", "H -2.979 -1.706 -1.727", "H -0.052 -0.833 -3.688", "H -1.392 1.138 -3.322", "H 2.089 1.896 -2.615", "H -0.364 3.701 -0.643", "H 1.624 3.352 0.674", "H -1.299 2.478 2.642", "H -0.253 -0.840 3.678", "H 1.694 0.539 3.339", "H -3.433 -0.253 1.562", "H -3.466 1.494 -0.097"], "the reactants' complex": ["Si 0.945 1.033 -3.624", "Si 2.920 1.354 -2.398", "Si 2.497 2.856 -0.643", "Si 0.849 1.980 0.785", "Si -1.102 1.708 -0.490", "Si -0.723 0.167 -2.216", "Si 0.030 -1.892 -1.383", "Si 1.973 -1.582 -0.102", "Si 3.624 -0.710 -1.528", "Si 1.699 -0.034 1.641", "H 0.854 -0.573 2.736", "O -1.817 -1.310 2.057", "N -3.104 -1.470 1.464", "O -0.634 -3.562 2.344", "O -2.038 0.837 3.482", "O -4.619 0.735 1.946", "H 1.198 0.092 -4.750", "H 0.496 2.329 -4.205", "H 3.980 1.910 -3.290", "H 2.048 4.161 -1.206", "H 3.753 3.100 0.121", "H 0.602 2.943 1.896", "H -2.256 1.291 0.345", "H -1.441 3.025 -1.102", "H -1.978 -0.036 -2.997", "H -1.039 -2.566 -0.600", "H 0.368 -2.777 -2.535", "H 2.434 -2.891 0.444", "H 4.898 -0.530 -0.777", "H 3.888 -1.656 -2.649", "H 3.047 0.250 2.210", "H -3.520 -2.331 1.837", "H -2.963 -1.661 0.464", "H -1.104 -2.657 2.200", "H -0.433 -3.886 1.455", "H -2.918 1.127 3.185", "H -1.904 -0.019 2.940", "H -4.435 1.343 1.215", "H -4.076 -0.098 1.728"], "saddle 1": ["Si 3.250 -0.089 2.118", "Si 0.935 -0.484 2.220", "Si 0.494 -2.196 0.678", "Si 0.991 -1.476 -1.490", "Si 3.301 -1.062 -1.572", "Si 3.847 0.629 -0.037", "Si 2.663 2.592 -0.551", "Si 0.350 2.190 -0.447", "Si -0.092 1.576 1.766", "Si -0.091 0.525 -2.032", "H -1.369 0.482 -2.790", "O -1.782 -0.288 -0.454", "N -2.556 -1.264 -1.143", "O -5.024 -1.469 -0.034", "O -2.952 -0.855 1.923", "O -3.378 1.781 -0.481", "H 4.002 -1.332 2.454", "H 3.638 0.948 3.116", "H 0.592 -0.938 3.601", "H 1.429 -3.309 1.032", "H -0.876 -2.757 0.803", "H 0.678 -2.559 -2.472", "H 3.714 -0.642 -2.942", "H 4.077 -2.291 -1.235", "H 5.316 0.899 -0.080", "H 3.058 3.656 0.417", "H 3.060 3.065 -1.908", "H -0.356 3.464 -0.778", "H 0.542 2.579 2.673", "H -1.541 1.571 2.083", "H 0.830 1.023 -3.138", "H -2.538 -1.023 -2.144", "H -2.061 -2.163 -1.076", "H -4.132 -1.387 -0.513", "H -5.479 -0.632 -0.211", "H -3.807 -1.115 1.532", "H -2.418 -0.607 1.117", "H -3.572 1.965 0.449", "H -2.742 0.991 -0.454"], "intermediate 1": ["Si 1.837 1.887 3.796", "Si 2.388 -0.275 3.070", "Si 2.815 -0.193 0.767", "Si 0.956 0.579 -0.442", "Si 0.367 2.698 0.379", "Si -0.087 2.633 2.679", "Si -1.824 1.094 3.018", "Si -1.210 -0.947 2.032", "Si 0.558 -1.707 3.378", "Si -0.886 -0.894 -0.451", "H -0.580 -2.363 -0.431", "O -0.941 -0.967 -2.338", "N 0.099 -1.666 -3.010", "O -1.325 1.389 -3.633", "O -0.833 -2.063 -5.576", "O -3.107 -1.819 -3.794", "H 2.974 2.818 3.545", "H 1.594 1.879 5.267", "H 3.606 -0.749 3.796", "H 3.200 -1.551 0.283", "H 3.977 0.704 0.498", "H 1.459 0.813 -1.836", "H 1.479 3.658 0.113", "H -0.828 3.210 -0.353", "H -0.441 4.001 3.165", "H -3.053 1.651 2.374", "H -2.123 1.018 4.480", "H -2.353 -1.871 2.370", "H 0.989 -3.081 2.977", "H 0.237 -1.785 4.836", "H -2.269 -0.336 -0.582", "H 0.249 -2.548 -2.502", "H 0.964 -1.123 -2.893", "H -1.171 0.539 -3.146", "H -0.600 1.966 -3.354", "H -0.418 -1.902 -4.675", "H -0.708 -1.233 -6.060", "H -2.427 -1.495 -3.154", "H -2.565 -1.970 -4.593"], "saddle 2": ["Si -2.499 -0.336 3.105", "Si -1.417 -2.213 2.197", "Si 0.881 -1.755 2.036", "Si 1.231 0.135 0.686", "Si 0.135 1.958 1.657", "Si -2.171 1.535 1.724", "Si -3.102 1.039 -0.372", "Si -1.993 -0.795 -1.310", "Si -2.349 -2.650 0.085", "Si 0.321 -0.428 -1.405", "H -0.403 1.565 -1.236", "O 0.790 -2.086 -1.600", "N 2.214 -2.256 -1.721", "O 0.903 3.186 -2.202", "O 3.331 2.432 -1.608", "O 4.088 -0.155 -2.348", "H -1.964 -0.058 4.469", "H -3.956 -0.618 3.246", "H -1.636 -3.386 3.095", "H 1.419 -1.546 3.411", "H 1.587 -2.935 1.461", "H 2.697 0.401 0.618", "H 0.435 3.225 0.939", "H 0.594 2.136 3.068", "H -2.882 2.705 2.321", "H -4.537 0.690 -0.148", "H -3.077 2.220 -1.276", "H -2.537 -1.086 -2.670", "H -1.741 -3.880 -0.496", "H -3.807 -2.914 0.257", "H 0.908 0.205 -2.609", "H 2.337 -2.889 -2.517", "H 2.495 -2.797 -0.895", "H 0.657 3.982 -1.707", "H 0.123 2.232 -1.632", "H 2.383 2.740 -1.812", "H 3.405 2.474 -0.643", "H 3.749 0.729 -2.075", "H 3.389 -0.804 -2.091"], "the products' complex": ["Si 2.203 2.349 3.182", "Si 0.243 3.162 2.182", "Si 0.469 2.934 -0.138", "Si 0.718 0.684 -0.763", "Si 2.635 -0.140 0.316", "Si 2.482 0.082 2.646", "Si 0.590 -1.102 3.366", "Si -1.259 -0.365 2.121", "Si -1.586 1.850 2.835", "Si -1.175 -0.678 -0.339", "H 1.351 -2.315 -2.648", "O -1.351 -1.141 -2.124", "N -1.776 -0.117 -3.004", "O -1.340 -3.528 -3.354", "O -0.957 -2.337 -0.019", "O -2.417 -1.600 -5.269", "H 3.379 3.141 2.717", "H 2.126 2.510 4.663", "H 0.055 4.599 2.542", "H -0.726 3.519 -0.814", "H 1.650 3.718 -0.607", "H 1.065 0.726 -2.222", "H 3.843 0.585 -0.175", "H 2.835 -1.579 -0.021", "H 3.734 -0.424 3.285", "H 0.842 -2.558 3.145", "H 0.450 -0.926 4.844", "H -2.431 -1.106 2.708", "H -1.774 1.975 4.312", "H -2.810 2.441 2.213", "H -2.489 0.059 -0.445", "H -1.004 0.555 -3.101", "H -0.406 -3.732 -3.512", "H -2.109 -2.450 -4.900", "H -1.327 -2.644 -2.898", "H -2.537 0.395 -2.537", "H -0.960 -2.908 -0.803", "H 1.992 -2.663 -2.866", "H -2.226 -0.972 -4.516"]}, "run_times": ["search by a learned potential (OrbMol-v2) plus a model of solvation (39 atoms): 929 s on 32 vCPUs (AMD EPYC).", "convergence of saddles, with the descents to their ends, by B3LYP-D4 in C-PCM water, in PySCF, 2 runs (39 atoms): 1,956 to 2,855 s each on 16 vCPUs (AMD EPYC).", "relaxation of the lowest candidates by B3LYP-D4 in C-PCM water, in PySCF, 5 runs (26 to 39 atoms): 52 to 2,132 s each on 16 vCPUs (AMD EPYC, Intel Xeon).", "vibrations by B3LYP-D4 in C-PCM water, in PySCF, 12 runs (26 to 39 atoms): 543 to 1,976 s each on 32 vCPUs (AMD EPYC, Intel Xeon).", "search by a learned potential (OrbMol-v2) plus a model of solvation, 3 runs (13 to 29 atoms): 37 to 610 s each on 16 vCPUs (AMD EPYC).", "relaxation of the lowest candidates by B3LYP-D4 in C-PCM water, in PySCF, 3 runs (2 to 13 atoms): 12 to 147 s each on 4 vCPUs (AMD EPYC).", "vibrations by B3LYP-D4 in C-PCM water, in PySCF, 3 runs (2 to 13 atoms): 4 to 181 s each on 4 vCPUs (AMD EPYC).", "search by a learned potential (OrbMol-v2) plus a model of solvation, 2 runs (2 to 5 atoms): 13 to 72 s each on 4 vCPUs (AMD EPYC).", "def2-TZVPD single points in PySCF, in four functionals in SMD water, and in ωB97M-V also in C-PCM and a vacuum, 5 runs (39 atoms): 926 to 1,726 s each on 16 vCPUs (AMD EPYC, Intel Xeon).", "ωB97M-V/def2-QZVPPD single point in SMD water, in PySCF, 5 runs (39 atoms): 388 to 547 s each on 60 vCPUs (Intel Xeon).", "def2-TZVPD single points in PySCF, in four functionals in SMD water, and in ωB97M-V also in C-PCM and a vacuum, 4 runs (2 to 26 atoms): 5 to 874 s each on 4 vCPUs (AMD EPYC).", "ωB97M-V/def2-QZVPPD single point in SMD water, in PySCF (26 atoms): 403 s on 16 vCPUs (AMD EPYC).", "ωB97M-V/def2-QZVPPD single point in SMD water, in PySCF (13 atoms): 92 s on 4 vCPUs (Intel Xeon).", "def2-TZVPD single points in PySCF, in four functionals in SMD water, and in ωB97M-V also in C-PCM and a vacuum (29 atoms): 880 s on 8 vCPUs (Intel Xeon)."]}